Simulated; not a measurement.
{"formula": "Sr3Mn2O7", "space_group": "I4/mmm", "property": "magnetocrystalline anisotropy and orbital moments", "method": {"name": "r²SCAN with spin–orbit coupling, in the projected form, by second variation", "program": "dft", "known_error": "On insulators with first-row d³ or high-spin d⁵ ions in our tests, it missed the measured anisotropy by up to 0.35 meV per magnetic atom. On eight of those in the DFT code, second variation missed by up to 0.13 meV, which was half of that crystal's measured value, and gave the wrong sign for one with a tiny anisotropy. r²SCAN has no unique form for spins that can tilt. On 60 random magnets with small cells, in the DFT code but with older PAW data and coarser k-meshes, the spin–orbit part in its multicollinear form, which we trust less, differed from the projected form's by a median of 21%, and had the other sign for 6. In the projected form, second variation came within 10% of self-consistent runs for 56 of the 58 of those that had both."}, "notes": ["Spin–orbit coupling is added to the collinear state by second variation. In r²SCAN the spin moments within atomic spheres are Mn ±2.42 μB. This calculation leaves out the U, so its moments and gap differ from the ground state's. Without spin–orbit coupling, and on a rough k-mesh, the gap is about 1.1 eV.", "The anisotropy is for 0 K, and includes the dipolar energy. We haven't tested the orbital moments against measurements.", "The remaining notes are on the crystal's structure and ground state.", "In our tests on oxides, the gap in r²SCAN with a U missed measured ones by 0.5 eV on average, and was about as often too wide as too narrow.", "r²SCAN+U can choose the wrong magnetic order, or give one to a crystal that really has none."], "structure": {"cell": {"a": 3.796, "c": 20.079}, "sites": [["Sr", "2a", 0, 0, 0], ["Sr", "4e", 0, 0, 0.1835], ["Mn", "4e", 0, 0, 0.4035], ["O", "2b", 0, 0, 0.5], ["O", "4e", 0, 0, 0.3085], ["O", "8g", 0, 0.5, 0.0957]], "relaxed_in": "r²SCAN+U (U = 1.7 eV on Mn)", "starting_structure": "a calculated one from the Materials Project"}, "values": {"anisotropy_constant_MJ_per_m3": 0.041, "anisotropy_energy_meV_per_magnetic_atom": 0.018, "easy_axis": "c", "hard_axis": "[1 −1 0]", "direction_is_clear_of_the_known_error": false, "orbital_moments_μB": {"spins along c": {"Mn": -0.016}, "spins along [110]": {"Mn": -0.014}}}, "ground_state": {"method": "r²SCAN+U", "program": "dft", "energy_above_hull_meV_per_atom": 13, "magnetic_order": "antiferromagnetic"}, "notes_on_the_results": {"notes": ["In the calculated order, spins are opposed in all of the Mn–Mn pairs at 3.80 Å and in all at 3.88 Å. The real crystal's pattern can be another.", "The easiest direction comes out as c. Spins along [110] cost 0.0183 meV per magnetic atom more, and along [1 −1 0], the hardest, 0.0198. The barrier between the first two is K = 0.041 MJ/m³, to within about 0.001 from the k-points and their smearing. K is less than semilocal functionals usually miss by in an insulator, so which direction is easier isn't settled. The order has less symmetry than the crystal, and this is for the domain whose spins are reversed by the shortest step along [1 −1 1] and kept by that along [111].", "In meV per magnetic atom, the energy along [110] less that along c is made of +0.0108 from spin–orbit coupling in second variation and +0.0075 from the dipolar fields between the atoms (without a sample's shape). Half the change in each element's spin–orbit energy is Sr −0.0024, Mn +0.0146, O −0.0007. That splits what two elements cause together equally between them, and would add up to the first part if second order were exact.", "Orbital moments are means over a site's atoms, projected on orthogonalised (Löwdin) atomic orbitals, in second variation, and positive where parallel to the atom's spin.", "The dipolar part is summed over the spin density of the run without spin–orbit coupling. It leaves out each atom's field on itself, taking an atom to be all the points that lie nearest to it. With touching spheres as the atoms, it would be +0.0082 meV per magnetic atom, in place of +0.0075.", "In its projected form, r²SCAN sees the spin density only along the direction that is being tested, so a tilt of the spins away from that direction has no exchange field.", "The finest k-mesh has 288 points, with a smearing of 0.05 eV. The directions are compared by their free energies at that smearing. The PAW data and the cutoff, of 594 eV, are the defaults of the DFT code."]}, "run_times": {"this_property": ["r²SCAN single point (24 atoms, 36 k-points, spin-polarised): 24 s on 4 vCPUs (Intel Xeon).", "NumPy and SciPy, dipolar sum over the spin density: 19 s on 4 vCPUs (Intel Xeon).", "r²SCAN single point with force-theorem magnetic anisotropy, continued from the converged state, 2 runs (24 atoms, 36 k-points, spin-polarised): 1.8 min and 5.1 min (288-point k-mesh for the non-self-consistent bands) on 4 vCPUs (Intel Xeon).", "Together these used 30 vCPU-minutes."]}}